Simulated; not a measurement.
{"formula": "C32H20Cu2Mo4N4O17", "space_group": "P-1", "property": "Bader charges", "method": {"name": "r²SCAN+rVV10, with Bader's analysis of the density", "program": "our DFT code", "known_error": "In our tests on over 100 crystals, our DFT code's and VASP's mean charges of an element differed by 0.01 e in the median, and by about 0.3 e at most, in perchlorates, where our DFT code's match a calculation with all the electrons."}, "notes": ["Sites are numbered by element in the order of the structure's list, and are given only where an element's atoms differ by 0.05 e or more.", "A Bader charge is not an oxidation state: in a salt it's usually smaller, and in an alloy it also counts how the atoms share the space.", "Our own script averages the atoms' charges, and gives any maximum of the density on a bond between two like atoms of a non-metal or metalloid to those atoms.", "The remaining notes are on the crystal's structure and ground state.", "r²SCAN binds monovalent Cu in oxides too weakly against divalent Cu and the metal, by about 0.1 eV for each Cu atom in our test against measurement. So it makes Cu₂O unstable against CuO and Cu, though the real one is stable.", "Without a U, the gap in r²SCAN+rVV10 of a compound with moments on an open d shell can be several times too narrow.", "r²SCAN+rVV10 can choose the wrong magnetic order, or give one to a crystal that really has none."], "caution": "The crystal's structure or ground state is in some doubt; see the notes after the results.", "structure": {"cell": {"a": 7.386, "b": 10.142, "c": 11.393, "alpha": 78.69, "beta": 87.56, "gamma": 84.25}, "sites": [["N", "2i", 0.1284, 0.4811, 0.6678], ["N", "2i", 0.1703, 0.2618, 0.5741], ["H", "2i", 0.0533, 0.5735, 0.8096], ["H", "2i", 0.1556, 0.7953, 0.7112], ["H", "2i", 0.1508, 0.0589, 0.595], ["H", "2i", 0.2031, 0.4202, 0.0763], ["H", "2i", 0.2878, 0.8221, 0.5013], ["H", "2i", 0.3091, 0.0429, 0.3956], ["H", "2i", 0.4016, 0.709, 0.3295], ["H", "2i", 0.4181, 0.2474, 0.2702], ["H", "2i", 0.4591, 0.5, 0.2494], ["H", "2i", 0.4417, 0.2625, 0.0113], ["Cu", "2i", 0.0631, 0.294, 0.7335], ["Mo", "2i", 0.1333, 0.9958, 0.1384], ["Mo", "2i", 0.4355, 0.0533, 0.8599], ["C", "2i", 0.1129, 0.5878, 0.72], ["C", "2i", 0.17, 0.7128, 0.6629], ["C", "2i", 0.2, 0.146, 0.5359], ["C", "2i", 0.2048, 0.4932, 0.5565], ["C", "2i", 0.2283, 0.686, 0.0881], ["C", "2i", 0.2307, 0.3742, 0.507], ["C", "2i", 0.2428, 0.7268, 0.5483], ["C", "2i", 0.2648, 0.6146, 0.492], ["C", "2i", 0.2892, 0.1379, 0.4263], ["C", "2i", 0.3219, 0.3758, 0.3956], ["C", "2i", 0.3325, 0.4558, 0.0426], ["C", "2i", 0.3492, 0.2524, 0.3555], ["C", "2i", 0.3539, 0.6152, 0.3782], ["C", "2i", 0.3636, 0.5904, 0.037], ["C", "2i", 0.3844, 0.4997, 0.3333], ["C", "2i", 0.4679, 0.3663, 0.0065], ["O", "1a", 0, 0, 0], ["O", "2i", -0.0109, 0.1169, 0.7583], ["O", "2i", 0.0729, 0.1512, 0.1697], ["O", "2i", 0.0819, 0.6417, 0.136], ["O", "2i", 0.2747, 0.8024, 0.0844], ["O", "2i", 0.3315, 0.2137, 0.8045], ["O", "2i", 0.317, 0.939, 0.8132], ["O", "2i", 0.3533, 0.9497, 0.2372], ["O", "2i", 0.3547, 0.0506, 0.0257]], "relaxed_in": "r²SCAN+rVV10", "starting_structure": "a measured one from the Crystallography Open Database"}, "values": {"mean_charges_e": {"N": -1.32, "H": 0.11, "Cu": 1.23, "Mo": 2.79, "C": 0.23, "O": -1.05}, "charges_of_unlike_sites_e": {"H1": 0.13, "H2": 0.16, "H3": 0.12, "H4": 0.08, "H5": 0.08, "H6": 0.12, "H7": 0.12, "H8": 0.11, "H9": 0.09, "H10": 0.11, "Mo1": 2.83, "Mo2": 2.74, "C1": 0.56, "C2": -0.01, "C3": 0.55, "C4": 0.5, "C5": 1.71, "C6": 0.52, "C7": -0.03, "C8": 0.0, "C9": -0.01, "C10": 0.0, "C11": -0.04, "C12": -0.02, "C13": -0.04, "C14": -0.04, "C15": -0.02, "C16": -0.02, "O1": -1.07, "O2": -0.97, "O3": -0.84, "O4": -1.22, "O5": -1.28, "O6": -0.96, "O7": -0.86, "O8": -1.07, "O9": -1.17}, "mean_basin_volumes_Å3": {"N": 12.5, "H": 6.2, "Cu": 10.5, "Mo": 9.4, "C": 10.0, "O": 15.7}}, "ground_state": {"method": "r²SCAN+rVV10", "program": "our DFT code", "energy_above_hull_meV_per_atom": 191, "magnetic_order": "ferromagnetic", "kind_of_order_is_decided_in_this_method": false}, "notes_on_the_results": {"notes": ["The remaining notes are on the crystal's structure and ground state.", "The magnetic order is undecided, since the lowest states are too close to rank with confidence.", "The gap depends on the order: in r²SCAN+rVV10 and on the same k-points, another state, with opposed spins and no net moment, has a gap that is 0.07 eV wider."]}, "run_times": {"this_property": ["Our DFT code, r²SCAN+rVV10 single point with Bader charges (79 atoms, 60 k-points, spin-polarised): 3.7 min on 16 vCPUs (AMD EPYC)."]}}